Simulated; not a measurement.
{"formula": "Mg3ZnBi", "space_group": "P2_1/m", "property": "plasma frequency and Fermi velocity", "method": {"name": "r²SCAN", "program": "The DFT code and BoltzTraP2 26.3.1", "known_error": "In our tests on 28 metals, its plasma frequencies missed the measured ones by 13% in the median and were mostly too high, most of all in the magnets Fe and FeSn, at 1.7 and 2.6 times the measured."}, "notes": ["BoltzTraP2 interpolated the bands from 1844 irreducible k-points. The sums over the Fermi surface are at 300 K, without spin–orbit coupling. The plasma frequency is Drude's, unscreened. All electrons are taken to have one mean free path λ, which isn't calculated. Correlations that make electrons heavier are left out."], "values": {"plasma_frequency_eV": 4.09, "rms_fermi_velocity_1e5_m_per_s": 7.43, "resistivity_times_mean_free_path_1e-16_ohm_m2": 23.3, "lowest_plasma_frequency_eV": 3.43, "highest_plasma_frequency_eV": 4.44, "resistivity_times_mean_free_path_along_best_axis_1e-16_ohm_m2": 19.9, "resistivity_times_mean_free_path_along_worst_axis_1e-16_ohm_m2": 32.1}, "structure": {"cell": {"a": 7.573, "b": 4.379, "c": 7.574, "beta": 113.8}, "sites": [["Mg", "2e", 0.0595, 0.25, 0.1637], ["Mg", "2e", 0.6155, 0.25, 0.8279], ["Mg", "2e", 0.792, 0.25, 0.4828], ["Zn", "2e", 0.4129, 0.25, 0.4359], ["Bi", "2e", 0.2025, 0.25, 0.8243]], "relaxed_in": "r²SCAN", "starting_structure": "a calculated one from the Alexandria database"}, "ground_state": {"method": "r²SCAN", "program": "dft", "energy_above_hull_meV_per_atom": 88, "magnetic_order": "none"}, "notes_on_the_results": {"notes": ["The plasma frequency is 4.44 eV along b, 4.32 at 3° from [10−1] and 3.43 at 3° from [101], with a root mean square of 4.09. On their own k-mesh, these sums have 0.27 states per eV and atom at the Fermi level.", "The resistivity times λ is 19.9 × 10⁻¹⁶ Ω m² along b, 21.2 at 6° from [10−1] and 32.1 at 6° from [101], with a harmonic mean of 23.3."]}, "run_times": {"this_property": ["r²SCAN single point with band energies, 7 runs (10 atoms, 180 k-points): from 11 s (bands at 250 k-points) to 39 s (bands at 1,844 k-points) on 16 vCPUs (AMD EPYC), summing to 2.3 min.", "BoltzTraP2, band interpolation and Boltzmann transport, 4 runs (10 atoms, 6 bands): from 8 s (100 irreducible k-points) to 25 s (1,844 irreducible k-points) on 4 vCPUs (AMD EPYC), summing to 54 s.", "Together these used 40 vCPU-minutes."]}}